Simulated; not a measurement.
{"formula": "LaMo6S8", "space_group": "R-3", "property": "orbital make-up of the electronic states", "method": {"name": "r²SCAN, with Löwdin's projections of the states", "program": "our DFT code", "known_error": "In our tests on 61 crystals, our DFT code and VASP agreed within 0.05 eV on a centre and 1 point on a share nine times in ten, but another choice of orbitals often changes a share by 10 to 60% of itself, and typically moves a centre by 0.1 eV, or by 0.3 for an early metal's d and 0.7 for a metal's p."}, "notes": ["Our DFT code projects the states on free atoms' orbitals, made orthogonal by Löwdin's method, and our own script averages over energy, so counts and shares are approximate.", "A shell's centre is the mean energy of the middle 80% of its filled states, over all its element's atoms, and its marks are the means around their 10% and 90% points. Its count includes its share of the bonds, so a formally empty shell has one too.", "Energies are from the Fermi level, and states are counted down to −12 eV, or −17 for La 5d, Mo 4d and S 3p. A shell may have gaps between its marks, so its centre is a mean and needn't be a level. Weight in a distant band can pull a mark far out, and the centre too.", "Densities of states are of both spins, and are converged to about 5%, except beside narrow peaks and in dips. Those at the Fermi level are averaged over about 0.1 eV, so beside a steep edge they take in its tail.", "The rest of the states lies in shells that aren't named, such as most elements' outer s, or in no orbital, as between the atoms. Most metals' empty p shells aren't projected on, so their neighbours' counts and shares take in part of that weight.", "The d shell of La is wide enough to take in part of the neighbours' states, so its weight in the filled states and at the Fermi level can be too high.", "The f shell of La is empty in the free atom, so its count is mixed in from other states, and its weight in the filled states and at the Fermi level depends much on the projection."], "values": {"filled_shells": {"La 5d": {"electrons_per_atom": 1.7, "centre_eV": null, "lower_mark_eV": null, "upper_mark_eV": -0.8}, "La 4f": {"electrons_per_atom": 0.2, "centre_eV": -2.26, "lower_mark_eV": -4.7, "upper_mark_eV": -0.4}, "Mo 4d": {"electrons_per_atom": 5.2, "centre_eV": -2.6, "lower_mark_eV": -6.8, "upper_mark_eV": -0.5}, "S 3p": {"electrons_per_atom": 4.5, "centre_eV": -3.88, "lower_mark_eV": -5.8, "upper_mark_eV": -1.6}}, "states_at_the_fermi_level_per_eV_per_atom": 0.46, "mean_states_per_eV_per_atom_in_ranges_from_the_fermi_level": {"−1.5 to 0 eV": 0.75, "−0.3 to 0 eV": 0.64, "0 to 0.3 eV": 0.23, "0 to 1.5 eV": 0.083}, "shares_at_the_fermi_level_percent": {"Mo 4d": 68, "S 3p": 24, "La 5d": 2, "La 4f": 1, "the rest": 4}, "states_at_the_fermi_level_per_eV_per_atom_of_its_element": {"La 5d": 0.15, "La 4f": 0.068, "Mo 4d": 0.78, "S 3p": 0.21}}, "structure": {"cell": {"a": 9.2, "c": 11.548}, "sites": [["La", "3a", 0, 0, 0], ["Mo", "18f", 0.0153, 0.1734, 0.4045], ["S", "6c", 0, 0, 0.2446], ["S", "18f", 0.0038, 0.3761, 0.2508]], "relaxed_in": "r²SCAN", "starting_structure": "a calculated one from the Materials Project"}, "ground_state": {"method": "r²SCAN", "program": "our DFT code", "energy_above_hull_meV_per_atom": 0, "magnetic_order": "none"}, "notes_on_the_results": {"notes": ["Part of La 5d lies far down, among the s bands, which pull its lower mark down to −12.8 eV, and can pull its centre too, which comes out at −4.67 eV, so neither is given as a value.", "Within 1.5 eV of the Fermi level the density of states, per eV and atom and averaged over about 0.1 eV, is highest (0.95) at −0.65 eV. It stays above half of that from −1.48 to −0.43 eV. Unaveraged, it is under 0.002, as in a gap or a very light band, from about +0.23 to +1.28 eV.", "The remaining notes are on the crystal's structure and ground state.", "The ground state's Fermi level lies about 0.2 eV below a gap of about 1.1 eV, with 1 hole between them for every 15 atoms."]}, "run_times": {"this_property": ["Our DFT code, r²SCAN single point with density of states (15 atoms, 6×6×6 k-mesh, 10×10×10 k-mesh for the density of states): 38 s on 16 vCPUs (AMD EPYC)."]}}